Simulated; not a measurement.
{"formula": "Ca2MgAu9Zn2", "space_group": "C222", "property": "Mössbauer parameters", "of": {"nucleus": "197Au"}, "method": {"name": "r²SCAN", "program": "dft", "known_error": "Those of linear gold(I) were 11 to 38% too small, and those of square-planar gold(III) up to 1.9 mm/s off, most of all where the measured one is near zero."}, "notes": ["Spin–orbit coupling is left out, which can move the gradients at and beside Au. In our tests it moved some heavy elements' by next to nothing, and Bi's in Bi₂Se₃ by over half.", "Where the asymmetry is near 1, the signs and Vzz's axis say little.", "The line was fitted to shifts from −1.47 to +2.45 mm/s, so one outside that range may be further off."], "caution": "Some of these results are doubtful; see the notes after them.", "structure": {"cell": {"a": 5.348, "b": 9.933, "c": 9.945}, "sites": [["Ca", "4k", 0.25, 0.25, 0.2551], ["Mg", "2a", 0, 0, 0], ["Au", "2c", 0.5, 0, 0.5], ["Au", "4k", 0.25, 0.25, 0.5562], ["Au", "4k", 0.25, 0.25, 0.9545], ["Au", "8l", 0.2485, 0.0502, 0.7564], ["Zn", "2b", 0, 0.5, 0], ["Zn", "2d", 0, 0, 0.5]], "relaxed_in": "r²SCAN", "starting_structure": "a calculated one, made by putting other elements into a structure from the Materials Project or the Crystallography Open Database and relaxing it with the learned potential PET-OMat"}, "values": {"sites": {"Au1": {"isomer_shift_mm_per_s": null, "quadrupole_splitting_mm_per_s": 0.45, "Vzz_1e21_V_per_m2": 4.17, "asymmetry": 0.28, "Vzz_axis": "along c"}, "Au2": {"isomer_shift_mm_per_s": null, "quadrupole_splitting_mm_per_s": -2.0, "Vzz_1e21_V_per_m2": -16.9, "asymmetry": 0.85, "Vzz_axis": "towards a neighbouring Au"}, "Au3": {"isomer_shift_mm_per_s": null, "quadrupole_splitting_mm_per_s": 1.45, "Vzz_1e21_V_per_m2": 13.4, "asymmetry": 0.39, "Vzz_axis": "along c (towards a neighbouring Ca)"}, "Au4": {"isomer_shift_mm_per_s": null, "quadrupole_splitting_mm_per_s": 1.63, "Vzz_1e21_V_per_m2": 15.2, "asymmetry": 0.31, "Vzz_axis": "along b (towards a neighbouring Ca)"}}}, "ground_state": {"method": "r²SCAN", "program": "dft", "energy_above_hull_meV_per_atom": 5, "magnetic_order": "none"}, "notes_on_the_results": {"notes": ["The parameters are for atoms at rest. Velocities are for the γ ray of 77.3 keV. The splitting has the sign of eQVzz, for the ground level's tabulated quadrupole moment Q of +547 mb (Stone, IAEA, INDC(NDS)-0833, 2021). A site's number counts its element's sites in the structure's order.", "At Au1 the isomer shift comes out as +0.50 mm/s.", "At Au1, a coarser mesh of k-points changes the quadrupole splitting by 0.06 mm/s.", "At Au2 the isomer shift comes out as +2.72 mm/s.", "At Au3 the isomer shift comes out as +3.52 mm/s.", "At Au4 the isomer shift comes out as +3.19 mm/s.", "By Löwdin's projections in the DFT code, Au2's d orbitals hold 9.76 electrons, and dxy + dx²−y² − (dxz + dyz)/2 − dz² is +0.01, with z along the axis of Vzz; Au3's d orbitals hold 9.77 electrons, and dxy + dx²−y² − (dxz + dyz)/2 − dz² is 0.00, with z along the axis of Vzz; Au4's d orbitals hold 9.77 electrons, and dxy + dx²−y² − (dxz + dyz)/2 − dz² is 0.00, with z along the axis of Vzz. These counts move charge from anions to cations, so they compare only between sites with like neighbours, and to about 0.03 electron. A positive imbalance makes Vzz more positive, but uneven p orbitals, which aren't counted, often outweigh it.", "The isomer shift is against a source in Pt, from the density at the nucleus by a straight line that is fitted to the measured shifts of 12 sites. It misses those by nearly a fifth of their range, so the shift isn't given as a value."]}, "run_times": {"this_property": ["r²SCAN single point with electric field gradients (14 atoms, 800 k-points): 3.1 min on 4 vCPUs (Intel Xeon).", "r²SCAN single point with electric field gradients on a coarser k-mesh as a check (14 atoms, 405 k-points): 2.0 min on 4 vCPUs (Intel Xeon).", "r²SCAN single point (14 atoms, 405 k-points): 61 s on 16 vCPUs (Intel Xeon).", "Together these used 37 vCPU-minutes."]}}